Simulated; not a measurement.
{"formula": "SrAl2O4", "space_group": "P2_1", "property": "vacancy", "of": {"defect": "O vacancy", "site": ["O", "2a", 0.344, 0.5027, 0.3283], "charge": 0}, "method": {"name": "r²SCAN supercell, relaxed in a fixed cell", "program": "dft", "known_error": "In 25 pure metals the vacancy's energy was 0.3 eV from the measured one on average and up to 1.1 eV off, and O's in twelve oxides 0.8 eV and up to 1.9; no alloy or metallic compound was checked, and of magnetic compounds only two oxides, whose O vacancies were 0.3 and 0.9 eV too high."}, "notes": ["It is in a supercell of 84 atoms that repeats every 10.2 Å.", "In the compound the chemical potential of O is at most its element's, and wherever it is lower, the vacancy costs less by as much.", "Only the neutral defect was calculated, though in a crystal with a gap a charged one may cost less.", "An element's sites are numbered in the order in which the structure lists them.", "The remaining notes are on the crystal's structure and ground state.", "The gap in r²SCAN is typically 20 to 30% too narrow, by our tests."], "structure": {"cell": {"a": 5.163, "b": 8.809, "c": 8.446, "beta": 93.5}, "sites": [["Sr", "2a", 0.1991, 0, 0.0302], ["Sr", "2a", 0.2515, 0.993, 0.4898], ["Al", "2a", 0.2001, 0.3229, 0.3199], ["Al", "2a", 0.2224, 0.3247, 0.7081], ["Al", "2a", 0.2711, 0.6547, 0.2001], ["Al", "2a", 0.2882, 0.6619, 0.8099], ["O", "2a", 0.0626, 0.1983, 0.8284], ["O", "2a", 0.0977, 0.8275, 0.7941], ["O", "2a", 0.1015, 0.5092, 0.7323], ["O", "2a", 0.1182, 0.275, 0.513], ["O", "2a", 0.344, 0.5027, 0.3283], ["O", "2a", 0.3537, 0.6064, 0.0082], ["O", "2a", 0.4085, 0.1769, 0.2686], ["O", "2a", 0.4367, 0.8218, 0.264]], "relaxed_in": "r²SCAN", "starting_structure": "a measured one from the Crystallography Open Database"}, "values": {"formation_energy_with_its_atom_put_in_its_element_eV": 6.48, "the_same_with_no_atom_moved_eV": 6.77, "element_as": "O₂ molecules", "change_of_net_moment_muB": 0.0}, "ground_state": {"method": "r²SCAN", "program": "dft", "energy_above_hull_meV_per_atom": 0, "magnetic_order": "none"}, "notes_on_the_results": {"notes": ["Of the sites that DFT relaxed, the cheapest is O5.", "Relaxing moves the nearest atoms: 2 Al by 0.14 Å inwards on average.", "The crystal's gap in r²SCAN is 4.92 eV, and the vacancy leaves 2.0 electrons in it, about 1.8 eV above the valence band.", "A learned potential (PET-OMat) gave DFT its first guesses, and found no other low minimum by pushing the atoms around this vacancy. Also relaxed: O7, 0.01 eV higher (its largest move is Al's 0.23 Å, its tightest new contact is Al–Al at 2.83 Å and its highest filled level lies about 1.8 eV above the valence band); O6, 0.03 eV higher (its largest move is O's 0.28 Å, its tightest new contact is Al–Al at 2.84 Å and its highest filled level lies about 2.2 eV above the valence band); O1, 0.07 eV higher (its largest move is O's 0.22 Å and its highest filled level lies about 2.0 eV above the valence band); O4, 0.08 eV higher; O8, 0.13 eV higher; O2, 0.15 eV higher; O3, 0.15 eV higher."]}, "run_times": {"this_property": ["The learned potential PET-OMat, relaxations of a supercell with a vacancy (83 atoms, 8 defect positions): 2.5 min on 16 vCPUs (AMD EPYC).", "r²SCAN relaxation in a fixed cell, 9 runs (8 k-points): from 93 s to 5.7 min (both of those: 83 atoms, 6 steps) on 16 vCPUs, summing to 23 min.", "r²SCAN single point, 31 runs: from 16 s (28 atoms, 54 k-points) to 3.2 min (83 atoms, 8 k-points, spin-polarised) on 16 vCPUs, summing to 37 min.", "r²SCAN single point (28 atoms, 24 k-points): 20 s on 4 vCPUs (Intel Xeon).", "Together these used 17 vCPU-hours.", "Its runs, timed or not, include those on the perfect crystal, but not any shared ones behind its element's energy."]}}